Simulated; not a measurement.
{"property": "XPS core-level shifts at a defect", "host": "zinc-blende GaSb", "formula": "GaSb", "space_group": "F-43m", "defect": "a vacancy of Ga next to an interstitial H", "symbol": "v_Ga–H_i(-2)", "charge": -2, "series": ["Core-level shifts of the host's atoms around an interstitial guest next to a vacancy of Ga in zinc-blende GaSb"], "method": "Every value is calculated by DFT, and not measured, in the plane-wave PAW program VASP 6.6.1. The cell has 216 sites, on a lattice from r²SCAN in our DFT code, with one mean-value k-point, a cutoff of 410 eV, a finer grid for the density than usual and the PAW files Ga_GW, H and Sb_d_GW. The Ga that gets a hole has Ga_d_GW instead, whose d shell is in the valence, both with the hole and without, but not in the relaxation or the table of atoms. The start is the lowest state of this charge in an earlier search of many sites, shapes and spins, in r²SCAN and HSE06. Its relaxation is in the meta-GGA r²SCAN, as a closed shell. That state's bonds, charges and core levels are used to choose at most three atoms, within 5.5 Å of the defect. On that structure, r²SCAN, the screened hybrid HSE06 and the GGA PBEsol give each one's binding energy as the difference of two total energies (ΔSCF), without and with a whole core hole. Its electron leaves the cell, the valence electrons relax, and the atoms and the other core electrons are held. The hole has no spin, and there is no spin–orbit coupling. Such an energy holds a constant of the PAW file, so only its shift is given, from a reference in the same supercell. Our own code aligns each cell with the perfect one by its far atoms' core levels, and takes out the potential of a charged defect's images, as Kumagai and Oba's point charges (Phys. Rev. B 89, 195205) in the crystal's calculated static permittivity. Bader charges are from critic2, with the smooth valence density summed in the whole density's basins, so they can differ from all-electron ones. The warm-ups start from neutral atoms' density, which in a charged cell draws a harmless warning from VASP's mixer (BRMIX).", "definitions": "A positive shift is to a higher binding energy. It's that between two peaks of one sample, with one Fermi level, in the limit of few defects. A defect that moves the Fermi level also moves all the peaks together, which isn't counted. A charged defect's own potential is counted, with no screening by free carriers or by a nearby defect of the other sign. The initial-state part is from the Kohn–Sham core level in the ground state, and the screening part is the rest, which is negative where the electrons screen the hole better than at the reference. The final state is the one that an SCF with a closed shell reached, and there are no satellites, widths or intensities. Few atoms lie beside a dilute defect, so a shift doesn't show that its peak could be seen. A small v is a vacancy.", "lab_check": "This method missed its lab check, whose mark was a mean miss of 25%. On 36 shifts of a host's atom with one or two known bonds changed, r²SCAN's mean miss was 0.63 eV, or 56% of the measured shifts' mean size (59% in HSE06 and 52% in PBEsol). Of the 34 that were measured at 0.3 eV or more, it gave 33 the right sign and 1 almost no shift, but it gave the smaller shift of Si–H in silicon the wrong sign. All are lines of O, C, Si, Ge or As, so no metal's line was checked, and none was measured at a lone defect in a bulk crystal. They are of the same bond at a surface, at an interface or in a film, where its strain, screening and charge differ. Our shift was too large in 13 of the 14 where our defect was charged (mostly O–H), and too small in 15 of the 22 where it was neutral. On 6 shifts between two forms of a guest, mostly in heavily doped or implanted samples, r²SCAN's mean miss was 2.55 eV (89%), with every sign right. Most of that miss is from two shifts in SiO₂ between forms of opposite charge, which it made about 2.5 times too large.", "known_error": "In our tests in r²SCAN, a cell about twice as large moved 35 shifts at 16 charged defects by a mean 0.02 eV (1.5% of their mean size) and at most 0.08, and 12 shifts at 6 neutral ones by a mean 0.04 eV (6%) and at most 0.15, at a deep defect in silicon. A cutoff of 600 eV with harder PAW files for the light elements moved 20 shifts by a mean 0.01 eV (0.7%). Like atoms' core levels in the perfect cells differ by up to 0.04 eV, and mostly by under 0.01, so a shift of under 0.1 eV means little. Searching 61 defects again, with three times the random moves, found a lower state at 7 of their 183 stable charges (4%).", "notes": ["H has no core level.", "With one k-point, atoms that should be alike beside a deep defect in silicon can differ in their places and shifts, and the most shifted of them is the one given. This host's narrow gap probably gives it the same error."], "lines": [{"line": "Sb 3d", "atom": "Sb2", "which": "a Sb that is bonded to H, and is on or near a site of its own, 1.7 Å from the nearest part of the defect", "neighbours_in_r²SCAN": "1 H at 1.70 Å and 3 Ga at 2.65 to 2.66 Å", "Bader_charge_in_r²SCAN_e": 0.06, "against": "the line of Sb in the perfect crystal", "shift_eV": {"r²SCAN": -0.03, "HSE06": -0.04, "PBEsol": -0.06}, "agreement_between_methods": "The three methods agree that it's within 0.1 eV of zero. They span 0.03 eV.", "parts_in_r²SCAN_eV": {"initial_state": -0.17, "screening": 0.14}, "alignment_and_images_included_in_r²SCAN_eV": -0.3, "reference_sites_in_r²SCAN": [{"neighbours": "4 Ga at 2.65 to 2.66 Å", "Bader_charge_e": -0.31}]}, {"line": "Sb 3d", "atom": "Sb5", "which": "of the Sb at and around the defect, the one with the largest initial-state shift, which is on or near a site of its own, 2.3 Å from the nearest part of the defect", "neighbours_in_r²SCAN": "3 Ga at 2.63 to 2.64 Å", "Bader_charge_in_r²SCAN_e": -0.21, "against": "the line of Sb in the perfect crystal", "shift_eV": {"r²SCAN": -0.93, "HSE06": -0.94, "PBEsol": -0.83}, "agreement_between_methods": "The three methods agree on the sign. They span 0.11 eV, or 12% of their mean size.", "parts_in_r²SCAN_eV": {"initial_state": -0.91, "screening": -0.02}, "alignment_and_images_included_in_r²SCAN_eV": -0.3, "reference_sites_in_r²SCAN": [{"neighbours": "4 Ga at 2.65 to 2.66 Å", "Bader_charge_e": -0.31}]}, {"line": "Ga 2p", "atom": "Ga17", "which": "of the Ga at and around the defect, the one with the largest initial-state shift, which is on or near a site of its own, 4.2 Å from the nearest part of the defect", "neighbours_in_r²SCAN": "4 Sb at 2.63 to 2.69 Å", "Bader_charge_in_r²SCAN_e": 0.28, "against": "the line of Ga in the perfect crystal", "shift_eV": {"r²SCAN": -0.51, "HSE06": -0.52, "PBEsol": -0.48}, "agreement_between_methods": "The three methods agree on the sign. They span 0.04 eV, or 8% of their mean size.", "parts_in_r²SCAN_eV": {"initial_state": -0.5, "screening": -0.01}, "alignment_and_images_included_in_r²SCAN_eV": -0.29, "reference_sites_in_r²SCAN": [{"neighbours": "4 Sb at 2.65 Å", "Bader_charge_e": 0.31}]}], "structure_in_r²SCAN": {"shape": "One H lies between the sites, with 1 Sb at 1.70 Å. A 4-fold site of Ga is empty, 1.18 Å from the H.", "largest_force_eV_per_Å": 0.03, "triplet_above_the_closed_shell_at_this_structure_and_k_point_eV": 0.78, "nearest_and_most_shifted_atoms": {"columns": "atom, x, y and z (Å from the defect's middle), Bader charge (e), and initial-state shift (eV; Ga 2p and Sb 3d) from its own site in the perfect crystal, or for one of the defect's own atoms from its reference. The initial-state shifts of Ga are rough here, with the d shell frozen, which has moved them by up to 0.6 eV, or more than their size", "rows": ["H1 0.331 0.356 0.331 -0.25 –", "Sb2 1.327 1.313 1.326 +0.06 -0.17", "Sb3 -1.678 0.975 -1.678 -0.20 -0.88", "Sb4 -1.698 -1.701 1.017 -0.21 -0.91", "Sb5 1.018 -1.701 -1.699 -0.21 -0.91", "Ga6 -0.375 2.749 2.771 +0.30 -0.28", "Ga7 2.772 2.749 -0.376 +0.30 -0.28", "Ga8 2.763 -0.400 2.762 +0.30 -0.28", "Ga9 -0.432 2.611 -3.331 +0.28 -0.48", "Ga10 -3.331 2.611 -0.432 +0.28 -0.48", "Ga11 -3.316 -0.285 -3.317 +0.29 -0.48", "Ga12 -0.446 -3.359 2.641 +0.28 -0.48", "Ga13 2.642 -3.359 -0.447 +0.28 -0.48", "Ga14 -3.320 -3.346 -0.249 +0.29 -0.49", "Ga15 -0.248 -3.346 -3.321 +0.29 -0.49", "Ga16 -3.345 -0.464 2.652 +0.28 -0.49", "Ga17 2.653 -0.464 -3.345 +0.28 -0.49"]}, "primitive_cell_Å": ["3.0663 -3.0663 0.0000", "-3.0662 0.0000 -3.0659", "3.0663 3.0663 0.0000"], "supercell_matrix": [[3, 6, 3], [3, 0, 3], [3, 0, -3]], "nearest_image_Å": 18.4}, "run_times": ["r²SCAN relaxation in VASP, with core levels and a triplet's single point (216 atoms): 4,925 s on 16 vCPUs (Intel Xeon).", "r²SCAN relaxation of the perfect cell in VASP, with core levels (216 atoms): 5,455 s on 16 vCPUs (Intel Xeon).", "r²SCAN single point in VASP, and its Bader charges in critic2, 2 runs (216 atoms): 4,642 to 4,866 s each on 16 vCPUs (AMD EPYC).", "r²SCAN single points without a core hole and with each, in VASP, from a semilocal warm-up, 4 runs (216 atoms): 3,869 to 7,962 s each on 16 vCPUs (AMD EPYC, Intel Xeon).", "HSE06 single point without a core hole, in VASP, from a semilocal warm-up, 4 runs (216 atoms): 12,175 to 21,288 s each on 16 vCPUs (AMD EPYC, Intel Xeon).", "HSE06 single point with a core hole, in VASP, from a semilocal warm-up, 5 runs (216 atoms): 15,067 to 19,507 s each on 16 vCPUs (AMD EPYC, Intel Xeon).", "PBEsol single points without a core hole and with each, in VASP, from a semilocal warm-up, 4 runs (216 atoms): 2,411 to 5,603 s each on 16 vCPUs (AMD EPYC, Intel Xeon).", "PBEsol single point without a core hole, in VASP, from a semilocal warm-up (216 atoms): 2,911 s on 16 vCPUs (AMD EPYC)."]}